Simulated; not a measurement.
{"formula": "MgHg3Te4", "space_group": "P-43m", "property": "Seebeck coefficient against doping and temperature", "of": {"carriers": "electrons"}, "method": {"name": "Boltzmann equation at a constant relaxation time, on HSE06's bands with spin–orbit coupling, as our own script fitted them to its levels and r²SCAN's", "program": "The DFT code and BoltzTraP2 26.3.1", "known_error": "In our tests on 16 doped crystals with gaps under 1 eV in r²SCAN, it missed 66 measured coefficients by 20 μV/K in the median, and nine in ten by under 70."}, "notes": ["BoltzTraP2 interpolated the bands from 55 k-points that symmetry leaves distinct, and misses further points near the edges by about 2 meV.", "The undoped values hang on the gap, and the coefficient above all on the assumption that electrons and holes have the same relaxation time. At 300 and 600 K they hold only for a perfect crystal, since a real one's defects can outnumber so few carriers. At 300 K the coefficient can be tens of μV/K off, since the sums count no state over 18 kT from the Fermi level.", "Each mass is that of one parabolic band with as many electrons and the same conductivity or Seebeck coefficient. Those are of the electrons alone, and count the undoped crystal's own among them.", "While one sign of carrier conducts, the coefficient depends on how the relaxation time changes with energy, and not on its length. The second set of values has scattering in proportion to the density of states, which in doped crystals missed measurements by more, nearly always falling short, and sometimes had the wrong sign.", "The highest power factor is sought among the dopings of 10¹⁷ to 10²¹ per cm³ that give the coefficient the carriers' own sign, and leave the Fermi level within 0.5 eV of the gap.", "Doping only moves the Fermi level in the static crystal's bands, which is crude at 10²¹ per cm³. Phonon drag and polarons are left out, and whether the crystal can be so doped or so heated isn't calculated.", "The remaining notes are on the crystal's structure and ground state.", "The ground state's two gaps alone don't show whether spin–orbit coupling has inverted the bands.", "With spin–orbit coupling a gap in r²SCAN+rVV10 is usually too narrow, unless the bands are inverted, so it needn't be nearer the real one than the gap without."], "caution": "Some of these results are doubtful; see the notes after them.", "values": {"net_doping_per_cm3": [1e+18, 1e+19, 1e+20, 1e+21], "seebeck_coefficient_microvolt_per_K": {"300 K": [-136, -45, null, null], "600 K": [-222, -88, null, null], "900 K": [-233, -128, null, null]}, "seebeck_coefficient_with_scattering_by_density_of_states_microvolt_per_K": {"300 K": [-82, -10, null, null], "600 K": [-152, -27, null, null], "900 K": [-185, -52, null, null]}, "conductivity_over_relaxation_time_1e18_per_ohm_m_s": {"300 K": [0.45, 3.0, null, null], "600 K": [0.39, 2.8, null, null], "900 K": [0.44, 2.6, null, null]}, "undoped_seebeck_coefficient_microvolt_per_K": {"300 K": -626, "600 K": -302, "900 K": -197}, "undoped_seebeck_coefficient_with_scattering_by_density_of_states_microvolt_per_K": {"300 K": -765, "600 K": -368, "900 K": -240}, "undoped_conductivity_over_relaxation_time_1e18_per_ohm_m_s": {"300 K": 0.00012, "600 K": 0.031, "900 K": 0.24}, "undoped_carriers_of_each_sign_per_cm3": {"300 K": 220000000000000.0, "600 K": 6.8e+16, "900 K": 6.3e+17}, "fermi_level_above_the_conduction_band_bottom_eV": {"300 K": [0.06, 0.24, null, null], "600 K": [0.02, 0.23, null, null], "900 K": [-0.03, 0.2, null, null]}, "conductivity_mass_in_electron_masses": {"300 K": [0.063, 0.094, null, null], "600 K": [0.073, 0.099, null, null], "900 K": [0.086, 0.11, null, null]}, "seebeck_mass_in_electron_masses": {"300 K": [0.053, 0.07, null, null], "600 K": [0.058, 0.072, null, null], "900 K": [0.065, 0.076, null, null]}, "highest_power_factor_over_relaxation_time_1e10_W_per_m_K2_s": {"300 K": 0.82, "600 K": 2.3, "900 K": 4.3}, "doping_at_that_power_factor_per_cm3": {"300 K": 1e+18, "600 K": 4e+18, "900 K": 1e+19}, "seebeck_coefficient_at_that_power_factor_microvolt_per_K": {"300 K": -136, "600 K": -129, "900 K": -117}, "gap_of_these_bands_eV": 0.48}, "structure": {"cell": {"a": 6.504}, "sites": [["Mg", "1a", 0, 0, 0], ["Hg", "3c", 0, 0.5, 0.5], ["Te", "4e", 0.2473, 0.2473, 0.2473]], "relaxed_in": "r²SCAN+rVV10", "starting_structure": "a calculated one, made by putting other elements into a structure from the Materials Project or the Crystallography Open Database and relaxing it with the learned potential PET-OMat"}, "ground_state": {"method": "r²SCAN+rVV10", "program": "dft", "energy_above_hull_meV_per_atom": 13, "magnetic_order": "none"}, "notes_on_the_results": {"notes": ["The bands are r²SCAN's, corrected by a fit to HSE06's own levels at 34 k-points. Near the edges the fit misses a point that is left out of it by about 5 meV, on average.", "The bands have a gap of 0.48 eV, against a gap of 0.16 eV in r²SCAN with spin–orbit coupling.", "Within 0.3 eV of their bottom, the conduction bands have minima at Γ (one valley).", "The undoped crystal's own electrons and holes change the coefficient by 10 μV/K or more up to 10¹⁸ per cm³ at 900 K, and the second set's often at heavier doping and lower temperature too. Those values hang on the gap, and on giving electrons and holes the same relaxation time.", "A null Seebeck coefficient at one doping is where the Fermi level would lie over 0.5 eV beyond the gap, which wasn't calculated.", "The remaining notes are on the crystal's structure and ground state.", "In r²SCAN+rVV10, a gap as narrow as this crystal's is often half the real one, or less."]}, "run_times": {"this_property": ["r²SCAN single point, 2 runs (8 atoms): 5 s (32 k-points) and 10 s (128 k-points) on 4 vCPUs (Intel Xeon 6975P-C).", "r²SCAN single point with band energies, 2 runs (8 atoms, 5×5×5 k-mesh): 12 s (bands at 8 k-points) and 26 s (bands at 36 k-points) on 4 vCPUs (Intel Xeon).", "r²SCAN+SOC single point with band energies, 4 runs (8 atoms, 5×5×5 k-mesh): from 15 s (bands at 7 k-points) to 51 s (bands at 24 k-points) on 16 vCPUs, summing to 2.0 min.", "r²SCAN+SOC single point with band energies (8 atoms, 5×5×5 k-mesh, bands at 4 k-points): 39 s on 4 vCPUs (AMD EPYC).", "Gaussian-process model of a hybrid's correction to the bands, 3 runs: 1 to 2 s each on 4 vCPUs (AMD EPYC), summing to 4 s.", "HSE06+SOC single point with band energies, 3 runs (8 atoms, 3×3×3 k-mesh, light settings): from 2.2 min (bands at 9 k-points) to 2.3 min (bands at 12 k-points) on 32 vCPUs (AMD EPYC), summing to 6.7 min.", "BoltzTraP2, band interpolation and Boltzmann transport (8 atoms, 14 bands, 55 irreducible k-points): 5 s on 4 vCPUs (AMD EPYC).", "BoltzTraP2, band interpolation and search for valleys (8 atoms, 14 bands, 55 irreducible k-points): 5 s on 4 vCPUs (AMD EPYC).", "Together these used 4.2 vCPU-hours."]}}